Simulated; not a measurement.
{"formula": "Mn3NiPt4", "space_group": "Cmmm", "property": "magnetic moments under pressure", "method": {"name": "r²SCAN, from cells of slightly less and more volume with the shape and atoms relaxed, at 0 K", "program": "dft", "known_error": "In our tests of r²SCAN on three strongly magnetic metals, the net moment's fall with pressure was within 12% of the measured one in two of them, but three times too small in YFe₂, and in 29 crystals whose d ln m/d ln V was 1 or more, another meta-GGA found no magnetic order in half, and typically differed by a factor of two in the rest."}, "notes": ["r²SCAN can give V, Cr or Mn moments that are too large, or that the real metal lacks, and may then make it far too soft. In one test, on ten metals in which a third or more of the atoms were of those elements and had at least 1 μB, three bulk moduli were 24 to 43% below the measured ones, and the rest within 18%.", "The values leave out spin–orbit coupling.", "The remaining notes are on the crystal's structure and ground state.", "r²SCAN can give a metal moments that are too large, or that the real one lacks, and can choose the wrong order.", "r²SCAN's large moments on Mn made several metals' volumes over 5% too large in our tests."], "structure": {"cell": {"a": 7.415, "b": 7.872, "c": 3.91}, "sites": [["Mn", "2a", 0, 0, 0], ["Mn", "4j", 0, 0.2594, 0.5], ["Ni", "2b", 0.5, 0, 0], ["Pt", "4e", 0.25, 0.25, 0], ["Pt", "4h", 0.2482, 0, 0.5]], "relaxed_in": "r²SCAN", "starting_structure": "a calculated one from the Open Quantum Materials Database"}, "values": {"log_moment_slope_with_log_volume": 0.53, "hydrostatic_bulk_modulus_GPa": 189}, "ground_state": {"method": "r²SCAN", "program": "dft", "energy_above_hull_meV_per_atom": 6, "magnetic_order": "ferrimagnetic"}, "notes_on_the_results": {"notes": ["With 2% less and more volume (steps of 0.02 in ln V), and the shape and atoms relaxed, in the same magnetic order, the pressure changes by +3.97 and −3.58 GPa, which is a bulk modulus of 189 GPa. Each 1% of volume changes a by 0.30%, b by 0.35% and c by 0.34%.", "The integral of the spin density's size, which is 1.79 μB per atom, changes by −1.08% when squeezed and by +1.03% when stretched, so d ln m/d ln V is 0.53. The net moment changes by −0.042 and +0.042 μB per formula unit."]}, "run_times": {"this_property": ["r²SCAN relaxation in a fixed cell, 6 runs (8 atoms, 800 k-points, spin-polarised): from 21 s (1 step) to 36 s (3 steps) on 16 vCPUs (Intel Xeon), summing to 2.9 min."]}}